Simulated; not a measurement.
{"formula": "Pd5Ge2", "space_group": "C2/c", "property": "electric field gradients and quadrupole couplings", "method": {"name": "r²SCAN", "program": "our DFT code", "known_error": "In our tests on 74 crystals, 83 quadrupole couplings of various elements lay typically 10% from the measured ones, and within 25% four times in five, though small ones can be far off."}, "notes": ["The gradients are for atoms at rest. Vzz is the tensor's principal value of largest size. A coupling is the size of eQVzz/h, for the isotope's tabulated quadrupole moment Q (Stone, IAEA, INDC(NDS)-0833, 2021). A site's number counts its element's sites in the structure's order."], "caution": "Some of these results are doubtful; see the notes after them.", "values": {"sites": {"Pd1": {"Vzz_1e21_V_per_m2": -3.53, "asymmetry": 0.28, "isotope": "105Pd", "quadrupole_coupling_size_MHz": 56.4, "highest_NQR_line_MHz": 16.7}, "Pd2": {"Vzz_1e21_V_per_m2": 4.63, "asymmetry": 0.94, "isotope": "105Pd", "quadrupole_coupling_size_MHz": 73.9, "highest_NQR_line_MHz": 19.7}, "Pd3": {"Vzz_1e21_V_per_m2": 6.67, "asymmetry": 0.76, "isotope": "105Pd", "quadrupole_coupling_size_MHz": 106, "highest_NQR_line_MHz": 29.3}, "Ge": {"Vzz_1e21_V_per_m2": -5.81, "asymmetry": 0.47, "Vzz_axis": "at 35° to its shortest bond (to Pd)", "isotope": "73Ge", "quadrupole_coupling_size_MHz": 27.6, "highest_NQR_line_MHz": 4.51}}}, "structure": {"cell": {"a": 12.81, "b": 6.162, "c": 5.475, "beta": 95.67}, "sites": [["Pd", "4e", 0, 0.0216, 0.25], ["Pd", "8f", 0.0928, 0.3603, 0.9795], ["Pd", "8f", 0.2232, 0.0497, 0.2749], ["Ge", "8f", 0.1115, 0.2505, 0.54]], "relaxed_in": "r²SCAN", "starting_structure": "a calculated one from the Alexandria database"}, "ground_state": {"method": "r²SCAN", "program": "our DFT code", "energy_above_hull_meV_per_atom": 49, "magnetic_order": "none"}, "notes_on_the_results": {"notes": ["By Löwdin's projections, Ge's p orbital along the axis of Vzz holds 0.98 electrons, and the two across it 0.90 each on average. These counts move charge from anions to cations, so they compare only between sites with like neighbours, and to about 0.03 electron. In our tests an imbalance of under 0.2 electron followed the gradient poorly.", "The gradient at Pd1, Pd2 and Pd3 is what is left of large parts that cancel. In our repeats of gradients over 0.3 × 10²¹ V/m² that passed our other checks, our DFT code's and VASP's sizes differed by over a quarter at 3 of 36 sites of Pd and 12 of 55 of Pt.", "At Pd1, Pd2 and Pd3, a coarser mesh of k-points may change the gradient by up to a quarter, or by 0.04 × 10²¹ V/m² where it is small.", "Where the asymmetry is near 1, Vzz's sign and axis say little.", "The remaining notes are on the crystal's structure and ground state.", "Another structure of this formula, one built by analogy with a form of Ni₅Ge₂, in space group P6_3cm, lies 16 meV per atom below the crystal."]}, "run_times": {"this_property": ["Our DFT code, r²SCAN single point with electric field gradients, 2 runs (14 atoms): 19 s (420 k-points) and 34 s (900 k-points) on 16 vCPUs (AMD EPYC).", "Our DFT code, r²SCAN single point (14 atoms, 420 k-points): 30 s on 16 vCPUs (AMD EPYC).", "Together these used 22 vCPU-minutes."]}}